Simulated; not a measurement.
{"formula": "Ba2NiPdO5", "space_group": "Cmc2_1", "property": "electric field gradients and quadrupole couplings", "method": {"name": "r²SCAN+U (U = 2.4 eV on Ni)", "program": "our DFT code", "known_error": "In our tests on 74 crystals, none a known magnet or with a U, 83 quadrupole couplings lay typically 10% from the measured ones, but small ones can be far off, and in four salts with nearly degenerate d orbitals Fe's Mössbauer splittings were mostly 1.6 to 3 times too large."}, "notes": ["The gradients are for atoms at rest. Vzz is the tensor's principal value of largest size. A coupling is the size of eQVzz/h, for the isotope's tabulated quadrupole moment Q (Stone, IAEA, INDC(NDS)-0833, 2021). A site's number counts its element's sites in the structure's order.", "The gradient at Ni is less sure than the known error says. In our repeats of gradients over 0.3 × 10²¹ V/m² that passed our other checks, our DFT code's and VASP's sizes differed by over a quarter at 17 of 48 sites of Ni and 12 of 44 of Ir, against 4% of all others.", "The gradients are those of the magnetic state, whose order, uneven filling of the orbitals or slight distortion can give a site a gradient or an asymmetry that the structure's symmetry forbids. Where it makes a site's atoms differ, the largest is given. An NQR line leaves out the hyperfine field of that order, which would split it.", "The remaining notes are on the crystal's structure and ground state.", "r²SCAN+U can choose the wrong magnetic order, or give one to a crystal that really has none."], "caution": "Some of these results are doubtful; see the notes after them.", "structure": {"cell": {"a": 3.469, "b": 14.97, "c": 10.446}, "sites": [["Ba", "4a", 0, 0.1145, 0], ["Ba", "4a", 0, 0.1295, 0.3822], ["Ni", "4a", 0, 0.4382, 0.2334], ["Pd", "4a", 0, 0.2104, 0.6728], ["O", "4a", 0, 0.0718, 0.658], ["O", "4a", 0, 0.2875, 0.0552], ["O", "4a", 0, 0.3087, 0.2934], ["O", "4a", 0, 0.3434, 0.6874], ["O", "4a", 0, 0.4966, 0.3917]], "relaxed_in": "r²SCAN+U (U = 2.4 eV on Ni)", "starting_structure": "a calculated one from the Alexandria database"}, "values": {"sites": {"Ba1": {"Vzz_1e21_V_per_m2": -23.0, "asymmetry": 0.4, "isotope": "137Ba", "quadrupole_coupling_size_MHz": 131, "highest_NQR_line_MHz": 67.3}, "Ba2": {"Vzz_1e21_V_per_m2": -7.77, "asymmetry": 0.31, "isotope": "137Ba", "quadrupole_coupling_size_MHz": 44.3, "highest_NQR_line_MHz": 22.5}, "Ni": {"Vzz_1e21_V_per_m2": 5.77, "asymmetry": 0.32, "isotope": "61Ni", "quadrupole_coupling_size_MHz": 22.6, "highest_NQR_line_MHz": 11.5}, "Pd": {"Vzz_1e21_V_per_m2": null}, "O1": {"Vzz_1e21_V_per_m2": -6.56, "asymmetry": 0.59, "Vzz_axis": "along c", "isotope": "17O", "quadrupole_coupling_size_MHz": 4.06, "highest_NQR_line_MHz": 1.15}, "O2": {"Vzz_1e21_V_per_m2": -13.9, "asymmetry": 0.91, "Vzz_axis": "along b", "isotope": "17O", "quadrupole_coupling_size_MHz": 8.58, "highest_NQR_line_MHz": 2.31}, "O3": {"Vzz_1e21_V_per_m2": 8.62, "asymmetry": 0.59, "Vzz_axis": "along a", "isotope": "17O", "quadrupole_coupling_size_MHz": 5.33, "highest_NQR_line_MHz": 1.51}, "O4": {"Vzz_1e21_V_per_m2": 15.9, "asymmetry": 0.11, "Vzz_axis": "towards a neighbouring Pd", "isotope": "17O", "quadrupole_coupling_size_MHz": 9.82, "highest_NQR_line_MHz": 2.94}, "O5": {"Vzz_1e21_V_per_m2": 5.47, "asymmetry": 0.26, "Vzz_axis": "towards a neighbouring Ni", "isotope": "17O", "quadrupole_coupling_size_MHz": 3.38, "highest_NQR_line_MHz": 1.0}}}, "ground_state": {"method": "r²SCAN+U", "program": "our DFT code", "energy_above_hull_meV_per_atom": 168, "magnetic_order": "ferromagnetic", "kind_of_order_is_decided_in_this_method": false}, "notes_on_the_results": {"notes": ["In 10²¹ V/m², Vzz comes out as −6.61 (asymmetry 0.59) at Pd. That isn't given as a value, since it's what is left of large parts that cancel, on which our codes have disagreed.", "By Löwdin's projections, O2's p orbital along the axis of Vzz holds 1.83 electrons, and the two across it 1.51 each on average; O3's p orbital along the axis of Vzz holds 1.51 electrons, and the two across it 1.70 each on average; O4's p orbital along the axis of Vzz holds 1.39 electrons, and the two across it 1.76 each on average. These counts move charge from anions to cations, so they compare only between sites with like neighbours, and to about 0.03 electron. In our tests such counts followed large changes of a gradient, but not always those of about 10%.", "At Ba1, Ba2 and Ni, a coarser mesh of k-points may change the gradient by up to a quarter, or by 0.04 × 10²¹ V/m² where it is small.", "Where the asymmetry is near 1, Vzz's sign and axis say little.", "The remaining notes are on the crystal's structure and ground state.", "The magnetic order is undecided, since the lowest states are too close to rank with confidence.", "The electrons with a U may settle in several states, and this is the lowest that a search found in this cell.", "The crystal comes out as a metal with its U, which suits insulators: a U favours moments, and an order of charges or orbitals that would open a gap can be missed."]}, "run_times": {"this_property": ["Our DFT code, r²SCAN+U single point with electric field gradients, 2 runs (18 atoms, spin-polarised): 2.4 min (432 k-points) and 3.3 min (648 k-points) on 16 vCPUs (AMD EPYC).", "Our DFT code, r²SCAN+U single point (18 atoms, 540 k-points, spin-polarised): 3.0 min on 16 vCPUs (AMD EPYC).", "Together these used 2.3 vCPU-hours."]}}